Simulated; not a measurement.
{"formula": "C22H14N2", "space_group": "P-1", "property": "Bader charges", "method": {"name": "r²SCAN+rVV10, with Bader's analysis of an all-electron density by linearised augmented plane waves (LAPW), on the structure that was relaxed by PAW", "program": "dft", "known_error": "We give no figure for the error by LAPW, which is used since the crystal has a C–C bond under 1.3 Å. How the electrons of a short C–C bond, triple or double, are divided between its two carbons is sensitive to the method and the basis, so those carbons' own charges are less sure than an element's mean."}, "notes": ["Sites are numbered by element in the order of the structure's list, and are given only where an element's atoms differ by 0.05 e or more.", "A Bader charge is not an oxidation state: in a salt it's usually smaller, and in an alloy it also counts how the atoms share the space.", "Our own script averages the atoms' charges, and gives any maximum of the density on a bond between two like atoms of a non-metal or metalloid to those atoms.", "The remaining notes are on the crystal's structure and ground state.", "In a crystal of molecules, the gap in r²SCAN+rVV10 was typically 35 to 45% narrower than by G₀W₀ in our tests."], "structure": {"cell": {"a": 6.29, "b": 6.945, "c": 9.511, "alpha": 103.15, "beta": 99.68, "gamma": 91.79}, "sites": [["C", "2i", 0.0216, 0.4936, 0.3558], ["C", "2i", 0.0632, 1.0022, 0.3177], ["C", "2i", 0.0942, 0.0625, 0.8068], ["C", "2i", 0.1373, 0.7465, 0.0713], ["C", "2i", 0.1815, 0.5532, 0.6132], ["C", "2i", 0.2, 0.5454, 0.467], ["C", "2i", 0.2695, 0.9318, 0.3176], ["C", "2i", 0.3067, 0.8028, 0.189], ["C", "2i", 0.3643, 0.6137, 0.727], ["C", "2i", 0.4318, 0.9826, 0.4447], ["C", "2i", 0.479, 0.3299, 0.1776], ["H", "2i", 0.0399, 0.4874, 0.2437], ["H", "2i", 0.0271, 0.1038, 0.4138], ["H", "2i", 0.1634, 0.6442, 0.9721], ["H", "2i", 0.2547, 0.0085, 0.8091], ["H", "2i", 0.3555, 0.5808, 0.4413], ["H", "2i", 0.3369, 0.2808, 0.0938], ["H", "2i", 0.4627, 0.743, 0.1831], ["N", "2i", 0.0613, 0.1904, 0.9281]], "relaxed_in": "r²SCAN+rVV10", "starting_structure": "a measured one from the Crystallography Open Database"}, "values": {"mean_charges_e": {"C": 0.06, "H": 0.08, "N": -1.26}, "charges_of_unlike_sites_e": {"C1": 0.0, "C2": 0.0, "C3": 0.56, "C4": 0.56, "C5": 0.07, "C6": 0.0, "C7": 0.09, "C8": -0.01, "C9": -0.39, "C10": -0.16, "C11": -0.03, "H1": 0.04, "H2": 0.06, "H3": 0.05, "H4": 0.05, "H5": 0.06, "H6": 0.26, "H7": 0.06}, "mean_basin_volumes_Å3": {"C": 12.3, "H": 6.3, "N": 16.7}}, "ground_state": {"method": "r²SCAN+rVV10", "program": "dft", "energy_above_hull_meV_per_atom": 356, "magnetic_order": "none"}, "notes_on_the_results": {"notes": ["The remaining notes are on the crystal's structure and ground state.", "Its volume ends 7% smaller than in the measured structure from which it began. The calculation leaves out thermal and zero-point expansion."]}, "run_times": {"this_property": ["r²SCAN+rVV10 all-electron LAPW single point with Bader charges (38 atoms, 112 k-points): 3.4 min on 16 vCPUs (Intel Xeon)."]}}